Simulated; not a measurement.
{"formula": "MgCd3Se4", "space_group": "P-43m", "property": "point defect", "of": {"defect": "Cd vacancy"}, "method": {"name": "r²SCAN+rVV10 supercell at one k-point, searched from several starting structures in PBEsol, corrected for its size, and set against HSE06's band edges", "program": "VASP 6.6.1, with our DFT code for the band edges and the permittivity, and pydefect 0.10.1 for the correction", "known_error": "This sort of defect wasn't checked systematically, but donors' levels deeper than 0.1 eV were 0.4 eV from measured ones on average, and anion vacancies' 0.6 eV, and localised holes were up to 0.8 eV too deep; formation energies were 0.5 eV off for Schottky and Frenkel pairs, nearly all in halides, and a like calculation of neutral oxygen vacancies was 0.8 eV off."}, "notes": ["Charges from +4 to −2 were calculated, in a supercell of 48 atoms whose images lie 10.5 Å apart. There, at one mean-value k-point, away from Γ, VASP relaxed 43 defect structures with PBEsol, and then, with r²SCAN+rVV10, the best at each charge that the defect held. A relaxation stops, often at its first step in the second functional, once it is predicted to gain under 4 meV more in the first or 8 meV in the second, and that gain is counted. One that runs out of steps may have up to 50 meV left. The size correction (after Kumagai and Oba) uses a static permittivity of 8.8.", "At a charge of 0 or above, the vacancy's holes can bond the anions around it in many ways. So further starting structures brought those anions together, or moved one towards the empty site. The most promising new structures, if any, were also relaxed in r²SCAN+rVV10, and count where it finds them clearly lower. A still lower one isn't ruled out.", "The remaining notes are on the crystal's structure and ground state.", "The gap in r²SCAN+rVV10 is typically 20 to 30% too narrow, by our tests."], "caution": "Some of these results are doubtful; see the notes after them.", "structure": {"cell": {"a": 6.057}, "sites": [["Mg", "1a", 0, 0, 0], ["Cd", "3c", 0, 0.5, 0.5], ["Se", "4e", 0.2446, 0.2446, 0.2446]], "relaxed_in": "r²SCAN+rVV10", "starting_structure": "a calculated one from the Open Quantum Materials Database"}, "values": {"host_band_gap_eV": 2.04, "stable_charges": [2, -1, -2], "transition_levels": [{"charges": "+2/-1", "above_valence_band_eV": null, "below_conduction_band_eV": null}, {"charges": "-1/-2", "above_valence_band_eV": 1.23, "below_conduction_band_eV": 0.81, "kind": "hole localised at the defect"}], "formation_energy_with_fermi_level_at_valence_band_top_eV": {"+4": 2.25, "+3": 1.73, "+2": 1.57, "+1": 2.48, "0": 2.62, "-1": 2.94, "-2": 4.17}, "formation_energy_with_fermi_level_in_mid_gap_eV": 1.92, "growth_for_these_energies": {"favours_the_defect": "most", "chemical_potentials_from_elements_at_0_K_eV": {"Cd": -1.39}, "in_equilibrium_with": ["the phases into which the crystal would decompose, in its place", "solid CdSe from the Materials Project", "solid MgSe from the Materials Project", "solid MgSe₂ from the Materials Project"]}, "opposite_growth": {"chemical_potentials_from_elements_at_0_K_eV": {"Cd": 0.0}, "in_equilibrium_with": ["the phases into which the crystal would decompose, in its place", "elemental Cd"], "adds_to_formation_energy_eV": 1.39}, "unpaired_electrons": {"+2": 0, "-1": 1, "-2": 0}, "capture_of_a_carrier": {"charge_before": 2, "captures": "electron", "zero_phonon_line_eV": 1.13, "relaxation_energy_eV": 1.26, "mean_phonon_energy_meV": null, "huang_rhys_factor": null, "classical_barrier_to_nonradiative_capture_eV": null, "emission_peak_if_radiative_eV": null, "emission_width_at_300_K_eV": null}}, "ground_state": {"method": "r²SCAN+rVV10", "program": "our DFT code", "energy_above_hull_meV_per_atom": 8, "magnetic_order": "none"}, "notes_on_the_results": {"notes": ["Aligned by the mean electrostatic potential, HSE06's valence-band top lies 0.28 eV below r²SCAN+rVV10's, and its conduction-band bottom 0.21 eV above r²SCAN+rVV10's, whose gap is 1.54 eV with the supercell's settings. Unless it is said below, a deep level stays put while those edges move, so its depth changes by that edge's shift.", "The level (+2/−1) isn't settled, since if the localised hole comes out too deep, it comes out too near the valence band. The crossing (+2/−2) doesn't depend on that, and lies 0.65 eV above the valence-band top. At the level (−1/−2) the hole is localised on a single Se (one with 2 Cd and 1 Mg neighbours). Its energy is taken from the orbital that it empties, in the distorted cell with that orbital filled, since r²SCAN would spread it out, and moves with the valence-band top from r²SCAN to HSE06.", "At a charge of −2, its 4 nearest Se (at first 2.64 Å away) move about 0.25 Å inwards. At a charge of +2, one Se atom nearby moves 3.3 Å, into the empty site, and then has 3 Se at 2.55 to 2.62 Å. At a charge of −1 the defect has the localised hole. 72% of its orbital is on one Se. The Se's bond to Mg, of 2.52 Å, lengthens by 0.09 Å, and its 2 bonds to Cd, of 2.59 Å, lengthen by 0.10 Å. The Se moves 0.47 Å relative to those neighbours.", "At a charge of 0 it or the atoms near it can rearrange, but the best such structure that was found misses being stable by 0.14 eV where it comes nearest: its 4 nearest Se (at first 2.64 Å away) move by 0.3 to 0.7 Å inwards, and two Se have formed a bond of 2.42 Å.", "These energies put the crystal 8 meV per atom above its competing phases of other formulas, which is within the functional's error, so it is taken as level with them, which narrows the chemical potentials' range or fixes them.", "At a charge of +2 the defect can capture an electron from the conduction-band bottom, which frees 1.13 eV. The atoms then rearrange, by 38.1 amu^½ Å in mass-weighted distance, and give 1.26 eV to phonons, which is more than that, so it gives off no light. Of that relaxation, 0.15 eV is the correction for the cell's size, mostly for the ions' polarisation beyond it. The motion and its forces are only those within the cell. An atom moves by 1.5 Å or more, so that distance is too long if a like site lies nearer. By the forces that set off that motion, the phonons' mean energy is 14 meV, and so the Huang–Rhys factor is 89. The two states' parabolas cross 0.00 eV up, which is the classical barrier to capture without light. Any error in HSE06's gap passes into these energies. This capture is at the level (+2/+1), 0.90 eV above the valence-band top and 1.13 eV below the conduction-band bottom. That isn't among the levels above, since the state at a charge of +1 misses being stable by 0.45 eV where it comes nearest. In that state, with one unpaired electron and 88% of the atoms' spin on three Se, one Se atom nearby moves 2.2 Å, into the empty site, and then has 2 Se at 2.55 to 2.63 Å and 1 Mg at 2.82 Å. One pair of parabolas doesn't describe so long a move, so the phonons' energy, the Huang–Rhys factor and the barrier can't be trusted. In our tests in GaN, this method's emission peaks were 0.15 to 0.9 eV too low.", "These numbers aren't settled, and are only for information. Counted from the valence-band top, the runs put the level (+2/−1) at 0.45 eV.", "The size correction reaches 2.1 eV, so the energy at a charge of +4 is less sure. At a charge of +2 it has in effect become Se on Cd's site beside a vacancy of Se. No barrier to that change was calculated, so a plain vacancy may persist, with other levels. Only the nearest neighbours are listed, so longer bonds may be left out."]}, "run_times": {"this_property": ["Our DFT code, r²SCAN single point, 2 runs (8 atoms): 5 s (54 k-points) and 8 s (256 k-points) on 4 vCPUs.", "Our DFT code, r²SCAN single point with band energies, 3 runs (8 atoms): from 3 s (54 k-points, bands at 2 k-points) to 10 s (5×5×5 k-mesh, bands at 4 k-points) on 4 vCPUs, summing to 23 s.", "Our DFT code, HSE06 single point (8 atoms, 54 k-points): 14 s on 16 vCPUs (AMD EPYC).", "Our DFT code, r²SCAN DFPT Γ-point phonons, permittivity and Born charges with their ground state (8 atoms, 5×5×5 k-mesh, further k-points of its own for the field's response): 40 s on 16 vCPUs (AMD EPYC).", "pydefect, finite-size charge corrections, 52 runs: 2 to 3 s each on 4 vCPUs, summing to 2.0 min.", "Its runs, timed or not, include those on the perfect crystal, and any on an element, but not those behind its hull of competing phases."]}}